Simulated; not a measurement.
{"formula": "KAu(SO4)2", "space_group": "C2/c", "property": "Seebeck coefficient against doping and temperature", "of": {"carriers": "electrons"}, "method": {"name": "Boltzmann equation at a constant relaxation time, on r²SCAN's bands with spin–orbit coupling", "program": "The DFT code and BoltzTraP2 26.3.1", "known_error": "In our only tests with gaps over 1 eV in r²SCAN, on three oxides and TiCoSb, whose gaps reach 2.2 eV, it fell short of all 14 measured coefficients, typically by a third. Our checks add no k-points between the lines that a note describes, so a value can occasionally be off by several times what they show, above all where many bands cross near an edge, as in a supercell."}, "notes": ["Each mass is that of one parabolic band with as many electrons and the same conductivity or Seebeck coefficient.", "While one sign of carrier conducts, the coefficient depends on how the relaxation time changes with energy, and not on its length. The second set of values has scattering in proportion to the density of states, which in doped crystals missed measurements by more, nearly always falling short, and sometimes had the wrong sign.", "Doping only moves the Fermi level in the static crystal's bands, which is crude at 10²¹ per cm³. Phonon drag and polarons are left out, and whether the crystal can be so doped or so heated isn't calculated.", "The remaining notes are on the crystal's structure and ground state.", "In our tests on compounds of Rh, Ir, Pd, Pt or Au with oxygen or a halogen, the gap in r²SCAN was typically 30 to 50% narrower than HSE06's, which may itself be too wide."], "caution": "Some of these results are doubtful; see the notes after them.", "values": {"net_doping_per_cm3": [1e+18, 1e+19, 1e+20, 1e+21], "seebeck_coefficient_microvolt_per_K": {"300 K": [-761, -563, -364, -165], "600 K": [-792, -593, -394, -190], "900 K": [-806, -608, -409, -205]}, "seebeck_coefficient_with_scattering_by_density_of_states_microvolt_per_K": {"300 K": [-772, -574, -377, -191], "600 K": [-820, -622, -423, -221], "900 K": [-832, -634, -435, -232]}, "seebeck_coefficient_by_axis_microvolt_per_K": {"best conducting": {"300 K": [-769, -570, -372, -170], "600 K": [-796, -597, -398, -194], "900 K": [-809, -610, -411, -208]}, "second": {"300 K": [-695, -497, -298, -92], "600 K": [-734, -535, -336, -131], "900 K": [-752, -554, -355, -151]}, "third": {"300 K": [-693, -494, -295, -86], "600 K": [-724, -526, -326, -118], "900 K": [-741, -543, -343, -136]}}, "conductivity_over_relaxation_time_1e18_per_ohm_m_s": {"300 K": [0.0042, 0.042, 0.42, 4.1], "600 K": [0.0038, 0.038, 0.37, 3.6], "900 K": [0.0034, 0.034, 0.33, 3.2]}, "conductivity_over_relaxation_time_by_axis_1e18_per_ohm_m_s": {"best conducting": {"300 K": [0.011, 0.11, 1.1, 11], "600 K": [0.011, 0.11, 1.1, 10], "900 K": [0.0096, 0.096, 0.96, 9.3]}, "second": {"300 K": [0.00086, 0.0085, 0.083, 0.6], "600 K": [0.00046, 0.0046, 0.045, 0.36], "900 K": [0.00031, 0.0031, 0.031, 0.26]}, "third": {"300 K": [0.0004, 0.004, 0.039, 0.28], "600 K": [0.0002, 0.002, 0.02, 0.16], "900 K": [0.00013, 0.0013, 0.013, 0.11]}}, "undoped_seebeck_coefficient_microvolt_per_K": {"900 K": null}, "undoped_seebeck_coefficient_with_scattering_by_density_of_states_microvolt_per_K": {"900 K": null}, "undoped_seebeck_coefficient_by_axis_microvolt_per_K": {"best conducting": {"900 K": null}, "second": {"900 K": 570}, "third": {"900 K": 505}}, "undoped_conductivity_over_relaxation_time_1e18_per_ohm_m_s": {"900 K": 4.6e-05}, "undoped_conductivity_over_relaxation_time_by_axis_1e18_per_ohm_m_s": {"best conducting": {"900 K": 0.00013}, "second": {"900 K": 7.9e-06}, "third": {"900 K": 3e-06}}, "undoped_carriers_of_each_sign_per_cm3": {"900 K": 6500000000000000.0}, "fermi_level_above_the_conduction_band_bottom_eV": {"300 K": [-0.17, -0.11, -0.05, 0.02], "600 K": [-0.38, -0.26, -0.15, -0.01], "900 K": [-0.6, -0.43, -0.25, -0.05]}, "conductivity_mass_in_electron_masses": {"300 K": [6.6, 6.6, 6.7, 6.9], "600 K": [7.5, 7.5, 7.5, 7.8], "900 K": [8.4, 8.4, 8.4, 8.8]}, "seebeck_mass_in_electron_masses": {"300 K": [8.0, 8.0, 7.9, 7.0], "600 K": [5.0, 5.0, 5.0, 4.4], "900 K": [3.8, 3.7, 3.7, 3.3]}, "highest_power_factor_over_relaxation_time_1e10_W_per_m_K2_s": {"300 K": 11, "600 K": 13, "900 K": 14}, "doping_at_that_power_factor_per_cm3": {"300 K": 8e+20, "600 K": 1e+21, "900 K": 1e+21}, "seebeck_coefficient_at_that_power_factor_microvolt_per_K": {"300 K": -182, "600 K": -194, "900 K": -205}, "gap_of_these_bands_eV": 1.97}, "structure": {"cell": {"a": 11.157, "b": 7.267, "c": 9.462, "beta": 118.41}, "sites": [["K", "4e", 0, 0.4759, 0.25], ["Au", "4a", 0, 0, 0], ["S", "8f", 0.199, 0.0174, 0.861], ["O", "8f", 0.1142, 0.112, 0.2171], ["O", "8f", 0.1479, 0.2017, 0.8207], ["O", "8f", 0.1581, 0.4881, 0.5844], ["O", "8f", 0.1731, 0.064, 0.495]], "relaxed_in": "r²SCAN", "starting_structure": "a measured one from the Crystallography Open Database"}, "ground_state": {"method": "r²SCAN", "program": "dft", "energy_above_hull_meV_per_atom": 0, "magnetic_order": "none"}, "notes_on_the_results": {"notes": ["The electrons are so heavy that they may hop rather than move in bands, which the calculation assumes.", "The bands have a gap of 1.97 eV, against a gap of 1.92 eV without spin–orbit coupling.", "Within 0.3 eV of their bottom, the conduction bands have minima at Γ (one valley).", "The sums count the calculated bands' states within 1.2 eV of the band edges, with BoltzTraP2's limit on the Fermi function's argument (fd._FD_XMAX) set to 60. For the second set, our script finds the mean squared velocity at each energy in bins of 0.005 meV, on up to eight randomly shifted k-meshes.", "BoltzTraP2 interpolated the bands from 1,106 k-points that symmetry leaves distinct, and misses further points near the edges by about 1 meV. The crystal's lattice planes lie up to 8.3 Å apart, so each k-point near a band edge was put on a line of 16 across the zone, at right angles to those planes. As a check, the sums were repeated with lines of half as many, and with a Fourier series that is smoother from one line to the next, each time with other random shifts. That changes the given tables of Seebeck coefficients and conductivities by 4% or less, with a coefficient's size taken as at least 86 μV/K and at most 500. Any that it changes by over 5%, or doesn't give, is null, as is an axis's coefficient wherever its conductivity is. So is any mass or power factor that rests on one, or itself changes by over 10%, or whose best doping isn't settled.", "The undoped values hang on the gap, and the coefficient above all on the assumption that electrons and holes have the same relaxation time. At 900 K they hold only for a perfect crystal, since a real one's defects can outnumber so few carriers. At 300 and 600 K so few carriers cross the gap that they aren't given.", "The values without an axis are for grains of all orientations side by side. In so low a symmetry the axes are the conductivity's principal ones, which are found anew at each doping and temperature. It can conduct under 5% as well along the second and along the third as it does at best, so the coefficient there is of little use.", "The highest power factor is sought among the dopings of 10¹⁷ to 10²¹ per cm³ that give the coefficient the carriers' own sign, and leave the Fermi level within 0.5 eV of the gap. At 900 K it is still rising at one of those limits."]}, "run_times": {"this_property": ["r²SCAN+SOC single point with band energies, 2 runs (24 atoms, 36 k-points): 20 s (bands at 42 k-points) and 2.6 min (bands at 131 k-points) on 16 vCPUs.", "r²SCAN+SOC single point with band energies, 5 runs (24 atoms, 36 k-points, bands at 195 k-points): 99 s to 2.1 min each on 16 vCPUs (Intel Xeon), summing to 9.5 min.", "BoltzTraP2, band interpolation and Boltzmann transport, 3 runs (24 atoms, 14 bands): from 23 s (562 irreducible k-points) to 26 s (1,106 irreducible k-points) on 4 vCPUs (AMD EPYC), summing to 72 s.", "BoltzTraP2, band interpolation and search for valleys (24 atoms, 14 bands, 137 irreducible k-points): 2 s on 4 vCPUs (AMD EPYC).", "Together these used 3.4 vCPU-hours."]}}